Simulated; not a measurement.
{"formula": "BiSnS2Cl", "space_group": "C2/m", "property": "band gap", "method": {"name": "HSE06, without phonons or spin–orbit coupling, but for the values that name the coupling", "program": "dft", "known_error": "In our tests on 56 compounds of Tl, Pb or Bi, HSE06 without spin–orbit coupling missed the measured gap by 0.5 eV on average, and was usually too wide."}, "notes": ["HSE06's band edges were sought on its k-mesh, at points where the ground state's bands lie at or near their edges, and where its own levels pointed to a narrower gap. So a place that symmetry doesn't fix is usually taken from those bands, and is only rough.", "The change that spin–orbit coupling makes to the gap is from HSE06 made self-consistent with it.", "The gap with the coupling is the one to compare with measurement.", "In our tests on 16 gaps under 4 eV, HSE06 with the coupling was 0.2 eV narrower than measured on average, and it can be 1 eV narrower in an ionic crystal.", "Coordinates of k are in the reciprocal axes of the conventional cell.", "The remaining notes are on the crystal's structure and ground state.", "The ground state's two gaps alone don't show whether spin–orbit coupling has inverted the bands."], "structure": {"cell": {"a": 13.315, "b": 4.006, "c": 9.966, "beta": 92.55}, "sites": [["Bi", "4i", 0.2712, 0, 0.3085], ["Sn", "2a", 0, 0, 0], ["Sn", "2c", 0, 0, 0.5], ["S", "4i", 0.1009, 0, 0.7541], ["S", "4i", 0.3539, 0, 0.5559], ["Cl", "4i", 0.3616, 0, 0.9092]], "relaxed_in": "r²SCAN+rVV10", "starting_structure": "a calculated one, made by putting other elements into a structure from the Materials Project or the Crystallography Open Database and relaxing it with the learned potential PET-OMat"}, "values": {"band_gap_eV": 1.14, "gap_type": "indirect", "valence_top_at": "near k = (0, 0.22, 0)", "conduction_bottom_at": "Γ", "least_direct_gap_eV": 1.33, "least_direct_gap_at": "zone-boundary point k = (1, 0, 0)", "band_gap_with_spin_orbit_eV": 0.63, "least_direct_gap_with_spin_orbit_eV": 0.89}, "ground_state": {"method": "r²SCAN+rVV10", "program": "dft", "energy_above_hull_meV_per_atom": 58, "band_gap_eV": 0.81, "band_gap_with_spin_orbit_eV": 0.31, "magnetic_order": "none"}, "run_times": {"this_property": ["HSE06 single point with band energies, 3 runs (10 atoms): from 18 s (16 k-points, bands at 7 k-points) to 44 s (60 k-points, bands at 7 k-points) on 16 vCPUs (Intel Xeon), summing to 86 s.", "HSE06+SOC single point with band energies (10 atoms, 48 k-points, bands at 1 k-point): 2.4 min on 16 vCPUs (Intel Xeon).", "Together these used 61 vCPU-minutes."]}}